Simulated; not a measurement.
{"formula": "HfTiMnCo", "space_group": "P4mm", "property": "plasma frequency and Fermi velocity", "method": {"name": "r²SCAN", "program": "The DFT code and BoltzTraP2 26.3.1", "known_error": "In our tests on 28 metals, its plasma frequencies missed the measured ones by 13% in the median and were mostly too high, most of all in the magnets Fe and FeSn, at 1.7 and 2.6 times the measured."}, "notes": ["BoltzTraP2 interpolated the bands from 180 irreducible k-points. The sums over the Fermi surface are at 300 K, without spin–orbit coupling. The plasma frequency is Drude's, unscreened. All electrons are taken to have one mean free path λ, which isn't calculated. Correlations that make electrons heavier are left out.", "These are the figures of the magnetic order that is given, and can change much with that order.", "The remaining notes are on the crystal's structure and ground state.", "r²SCAN puts the magnetic metals Cr, Fe and Co too low in energy beside many of their compounds, so one that has been made can seem unstable, most of all where that element is among its competing phases.", "r²SCAN can give a metal moments that are too large, or that the real one lacks, and can choose the wrong order."], "values": {"plasma_frequency_eV": 3.2, "rms_fermi_velocity_1e5_m_per_s": 4.59, "resistivity_times_mean_free_path_1e-16_ohm_m2": 23.3, "lowest_plasma_frequency_eV": 2.81, "highest_plasma_frequency_eV": 3.38, "resistivity_times_mean_free_path_along_best_axis_1e-16_ohm_m2": 20.8, "resistivity_times_mean_free_path_along_worst_axis_1e-16_ohm_m2": 30.8}, "structure": {"cell": {"a": 3.07, "c": 6.083}, "sites": [["Hf", "1a", 0, 0, 0], ["Ti", "1a", 0, 0, 0.488], ["Mn", "1b", 0.5, 0.5, 0.2607], ["Co", "1b", 0.5, 0.5, 0.7347]], "relaxed_in": "r²SCAN", "starting_structure": "a calculated one from the Alexandria database"}, "ground_state": {"method": "r²SCAN", "program": "dft", "energy_above_hull_meV_per_atom": 61, "magnetic_order": "antiferromagnetic"}, "notes_on_the_results": {"notes": ["The plasma frequency is 3.38 eV in the ab plane and 2.81 along c, with a root mean square of 3.20. On their own k-mesh, these sums have 0.27 states per eV and atom at the Fermi level.", "The resistivity times λ is 20.8 × 10⁻¹⁶ Ω m² in the ab plane and 30.8 along c, with a harmonic mean of 23.3."]}, "run_times": {"this_property": ["r²SCAN single point with band energies, 3 runs (8 atoms, 1,800 k-points, spin-polarised): from 29 s (bands at 84 k-points) to 44 s (bands at 320 k-points) on 16 vCPUs (AMD EPYC), summing to 1.9 min.", "BoltzTraP2, band interpolation and Boltzmann transport, 2 runs (8 atoms, 16 bands): 6 s (84 irreducible k-points) and 7 s (180 irreducible k-points) on 4 vCPUs (AMD EPYC).", "Together these used 31 vCPU-minutes."]}}